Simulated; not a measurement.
{"formula": "GeO2", "space_group": "P4_2/mnm", "property": "core-level shift in X-ray photoemission", "of": {"line": "O 1s", "reference": "IrO₂, in space group 136"}, "method": {"name": "r²SCAN without spin–orbit coupling, with a core electron taken out of one atom in a supercell of 48 atoms, and the valence electrons relaxed (ΔSCF). Our own script subtracts the reference crystal's result", "program": "VASP 6.6.1, with our DFT code and pydefect 0.10.1 for a charged supercell's images", "known_error": "In our tests on 16 lines of oxides with a gap, 11 shifts were 0.4 to 1.5 eV above the measured ones, by 1.1 on average, and the others, which were Ti's and those of the narrow-gap Bi₂O₂Se, were up to 0.8 below them."}, "notes": ["The hole leaves the supercell charged. The screening part includes a correction of +0.68 eV for its periodic images, with the electrons' permittivity of 3.9 to 4.2 that our DFT code gives in r²SCAN.", "Counted from the valence band's top, as the known error's measurements of such crystals are too, a shift tells as much of that top as of the atom's charge. Counted from the Fermi level, as most spectra are, the line would lie higher by up to that top's real distance from the conduction band. The top is r²SCAN's, whose error differs between kinds of state, so a small shift between two crystals with unlike tops may be the functional's.", "A positive shift is a higher binding energy than the reference's. The initial-state part is from the level's depth in the ground state, and the screening part is positive where the hole is screened less well than in the reference. Satellites, vibrations and surfaces are left out.", "The level's depth is from the crystal's own cell, and the screening part from two runs of the supercell with the same settings, with the hole and without. There the hole's atom is a species of its own, and the others may have softer PAW files.", "The reference was calculated at its measured structure.", "The remaining notes are on the crystal's structure and ground state.", "The gap in r²SCAN is typically 20 to 30% too narrow, by our tests."], "values": {"binding_energy_from_the_valence_band_top_eV": 529.4, "binding_energy_shift_eV": -0.6, "initial_state_part_eV": -2.56, "screening_part_eV": 1.96, "counted_from": "the valence band's top", "reference_counted_from": "the Fermi level"}, "structure": {"cell": {"a": 4.411, "c": 2.87}, "sites": [["Ge", "2a", 0, 0, 0], ["O", "4f", 0.306, 0.306, 0]], "relaxed_in": "r²SCAN", "starting_structure": "a measured one from the Crystallography Open Database"}, "ground_state": {"method": "r²SCAN", "program": "our DFT code", "energy_above_hull_meV_per_atom": 0, "magnetic_order": "none"}, "run_times": {"this_property": ["Our DFT code, r²SCAN DFPT permittivity and Born charges with their ground state (6 atoms, 320 k-points, further k-points of its own for the field's response): 11 s on 4 vCPUs (AMD EPYC).", "pydefect, image-charge correction: 2 s on 4 vCPUs (Intel Xeon).", "Its runs, timed or not, include those on its reference."]}}